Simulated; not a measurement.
{"formula": "YN", "space_group": "P6_3/mmc", "property": "large polarons", "method": {"name": "r²SCAN, by Fröhlich's model and Feynman's solution of it, from the band masses, the Born charges and the vibrations at Γ", "program": "dft", "known_error": "In our tests on six simple semiconductors and halides, the electrons' coupling lay within 20% of the value that follows from measurements in five (listed by Devreese, arXiv:cond-mat/0004497) and was half of it in CuCl (whose measured phonon we took from memory), and holes, edges of d or f bands and compounds of Pb, Bi or Po weren't tested."}, "notes": ["Masses are in electron masses, at the polar phonons' energy from each band edge, and α is the Fröhlich coupling. The model leaves out short-range forces, which can trap a carrier whatever its α.", "The remaining notes are on the crystal's structure and ground state.", "The gap in r²SCAN is typically 20 to 30% too narrow, by our tests."], "caution": "Some of these results are doubtful; see the notes after them.", "structure": {"cell": {"a": 4.019, "c": 4.904}, "sites": [["Y", "2c", "1/3", "2/3", 0.25], ["N", "2d", "1/3", "2/3", 0.75]], "relaxed_in": "r²SCAN", "starting_structure": "a calculated one from the Materials Project"}, "values": {"electron_frohlich_coupling": 1.11, "electron_polaron_binding_meV": 70, "electron_polaron_mass_m_e": 0.47, "hole_frohlich_coupling": 1.22, "hole_polaron_binding_meV": 78, "hole_polaron_mass_m_e": 0.55, "mean_longitudinal_polar_phonon_meV": 63}, "ground_state": {"method": "r²SCAN", "program": "dft", "energy_above_hull_meV_per_atom": 105, "magnetic_order": "none"}, "notes_on_the_results": {"notes": ["ε∞ is 6.31 and ε₀ is 35.7, and 1/ε∞ − 1/ε₀, as a mean over directions, is 0.119. The longitudinal polar modes that screen most lie between 34 and 77 meV.", "Electrons, at K: the conductivity mass is 0.38, and α uses ⟨√m⟩² = 0.40. Summed over the polar modes, α is 1.11, and with a mean phonon of 63 meV the length √(ħ/2mω) is 12.3 Å. The polaron is bound by 70.5 meV, and its mass is 0.47. With the band's anisotropy, the coupling is taken to add to the polaron's mass as α = 1.26 would in a round band.", "Holes, at Γ: the conductivity mass is 0.40, and α uses ⟨√m⟩² = 0.51. Summed over the polar modes, α is 1.22, and with a mean phonon of 63 meV the length √(ħ/2mω) is 11.0 Å. The polaron is bound by 77.9 meV, and its mass is 0.55. With the band's anisotropy, the coupling is taken to add to the polaron's mass as α = 1.69 would in a round band. By direction and band, the masses run from about 0.18 to 1.0 or more, so one mass stands for them only roughly.", "With so narrow a calculated gap, ε∞ and a light band's mass can be far off, and the polarons' values with them.", "The remaining notes are on the crystal's structure and ground state.", "The crystal lies 105 meV per atom above another structure of this formula, a measured one (COD 1538753) in space group Fm-3m."]}, "run_times": {"this_property": ["r²SCAN DFPT Γ-point phonons, permittivity and Born charges with their ground state (4 atoms, 448 k-points, further k-points of its own for the field's response): 26 s on 4 vCPUs (AMD EPYC).", "r²SCAN single point with band energies, 2 runs (4 atoms, 180 k-points): 5 s (bands at 56 k-points) and 5 s (bands at 42 k-points) on 4 vCPUs (AMD EPYC).", "Together these used 2.4 vCPU-minutes."]}}